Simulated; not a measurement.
{"formula": "SiS2", "space_group": "P2_1/c", "property": "band gap under pressure", "method": {"name": "r²SCAN, from cells of slightly less and more volume with the shape and atoms relaxed, at 0 K", "program": "dft", "known_error": "In our tests of r²SCAN on nine mostly stiff crystals without moments, the gap's dE/d ln V was on average 1.0 eV from the measured one and its dE/dP 7 meV per GPa, though a soft crystal's error per GPa can be many times that."}, "notes": ["The remaining notes are on the crystal's structure and ground state.", "The gap in r²SCAN is typically 20 to 30% too narrow, by our tests."], "caution": "Some of these results are doubtful; see the notes after them.", "values": {"gap_slope_with_pressure_meV_per_GPa": null, "gap_slope_with_log_volume_eV": null, "least_direct_gap_slope_with_log_volume_eV": 2.72, "hydrostatic_bulk_modulus_GPa": 23.3}, "structure": {"cell": {"a": 7.39, "b": 7.52, "c": 15.081, "beta": 101.89}, "sites": [["Si", "4e", 0.0591, 0.1406, 0.3365], ["Si", "4e", 0.1966, 0.1294, 0.6645], ["Si", "4e", 0.3653, 0.1295, 0.0009], ["S", "4e", 0.0863, 0.611, 0.9036], ["S", "4e", 0.0894, 0.1276, 0.921], ["S", "4e", 0.2242, 0.6228, 0.2308], ["S", "4e", 0.2554, 0.1409, 0.2495], ["S", "4e", 0.4054, 0.1372, 0.5843], ["S", "4e", 0.4143, 0.6184, 0.5713]], "relaxed_in": "r²SCAN", "starting_structure": "a calculated one from the Materials Project"}, "ground_state": {"method": "r²SCAN", "program": "dft", "energy_above_hull_meV_per_atom": 18, "band_gap_eV": 3.18, "magnetic_order": "none"}, "notes_on_the_results": {"notes": ["With 2% less and more volume (steps of 0.02 in ln V), and the shape and atoms relaxed, the pressure changes by +0.50 and −0.44 GPa, which is a bulk modulus of 23.3 GPa. Each 1% of volume changes a by 0.30%, b by 0.18% and c by 0.47%, and the angles too.", "The r²SCAN gap changes by −61 meV when squeezed and by +47 meV when stretched. Those make no single slope, as the bottom of the conduction bands moves to another k-point when stretched. The squeezed side alone gives a dE/d ln V of 3.07 eV and the stretched side 2.34, and neither counts as a result.", "The least direct gap changes by −56 meV when squeezed and by +53 meV when stretched, so its dE/d ln V is 2.72 eV and its dE/dP is −116.4 meV per GPa.", "The remaining notes are on the crystal's structure and ground state.", "The crystal lies 18 meV per atom above another structure of this formula, one built by analogy with a form of GeS₂, in space group P2_1/c too, whose strongest bonds, judged by their lengths, form layers."]}, "run_times": {"this_property": ["r²SCAN relaxation in a fixed cell, 9 runs (36 atoms, 48 k-points): from 16 s (2 steps) to 36 s (5 steps) on 16 vCPUs (AMD EPYC), summing to 4.0 min.", "r²SCAN single point with band energies, 3 runs (36 atoms, 12 k-points): from 9 s (bands at 23 k-points) to 13 s (bands at 22 k-points) on 16 vCPUs (AMD EPYC), summing to 34 s.", "Together these used 72 vCPU-minutes."]}}